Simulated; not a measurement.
{"formula": "Y2O3", "space_group": "Ia-3", "property": "sound speeds, the Debye temperature, and rough estimates of the thermal conductivity", "method": {"name": "Christoffel's equation for sound, starting from the crystal as relaxed in r²SCAN", "program": "VASP 6.6.1", "run_in": "r²SCAN", "by_quantity": ["Debye temperature, longitudinal speed of sound, transverse speed of sound: r²SCAN, from the elastic constants"], "in_general": "The elastic constants, from strained cells in the ground state's own method, give the speeds and the Debye temperature. Cahill's model gives the conductivity of a glass, and Slack's formula a rough one for the crystal, with no scattering calculated and the anharmonicity guessed from Poisson's ratio. In our test on 51 measured crystals, with r²SCAN's elastic constants, Slack's was typically off by a factor of 2.6, either way. The ground state's own program gives the stresses. Our own scripts fit the elastic constants to them, and apply the published formulas."}, "values": {"longitudinal_sound_speed_of_a_polycrystal_in_km/s": 6.87, "shear_sound_speed_of_a_polycrystal_in_km/s": 3.63, "Debye_mean_of_the_sound_speeds_in_km/s": 4.05, "highest_sound_speed_in_any_direction_in_km/s": 7.03, "lowest_sound_speed_in_any_direction_in_km/s": 3.32, "acoustic_impedance_of_a_polycrystal_in_MRayl": 34.5, "Debye_temperature_from_the_elastic_constants_in_K": 490, "least_lattice_thermal_conductivity_at_300_K_by_Cahill's_model_in_W/(m_K)": 1.08, "lattice_thermal_conductivity_at_300_K_by_Slack's_formula_in_W/(m_K)": 3.5}, "structure": {"cell": {"a": 10.613}, "sites": [["Y", "8a", 0, 0, 0], ["Y", "24d", 0.2826, 0, 0.25], ["O", "48e", 0.0983, 0.1408, 0.63]], "relaxed_in": "r²SCAN", "starting_structure": "a measured one from the Crystallography Open Database"}, "notes_on_the_results": {"notes": ["Sound, from the elastic constants by VASP's r²SCAN: in a polycrystal 6.87 km/s lengthwise and 3.63 in shear, from a bulk modulus of 149 GPa, a shear modulus of 66.2 GPa and a density of 5.02 g/cm³. Its acoustic impedance is 34.5 MRayl.", "The three waves' speeds in km/s are 6.66, 3.86 and 3.86 along a. Over all directions they range from 3.32 to 7.03.", "Debye temperature: 490 K, from a mean speed of 4.05 km/s, which is over the single crystal's directions and weights the slowest waves most.", "Cahill's model gives 1.08 W/(m K) at 300 K for the conductivity that its lattice would have as a glass, which is roughly the least that it could have.", "Slack's formula gives 3.5 W/(m K) at 300 K, for 40 atoms in the primitive cell and a Grüneisen parameter of 1.81, which is only guessed from Poisson's ratio, 0.31. No scattering of phonons was calculated."]}, "run_times": {"this_calculation": ["The learned potential PET-OMat, finite-difference Hessian to precondition DFT's relaxation, 3 runs (40 atoms): 9 to 15 s each on 4 vCPUs (Intel Xeon), summing to 37 s.", "VASP, r²SCAN relaxation in a fixed cell for the elastic constants, 2 runs (40 atoms, 32 k-points, 3 steps): 13 to 15 min each on 32 vCPUs (Intel Xeon).", "VASP, r²SCAN relaxation in a fixed cell for the elastic constants (40 atoms, 32 k-points, 2 steps): 12 min on 16 vCPUs (AMD EPYC).", "Together these used 19 vCPU-hours."]}}